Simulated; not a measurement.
{"formula": "Cs4MnF6", "space_group": "R-3c", "property": "band gap", "method": {"name": "HSE06, without phonons or spin–orbit coupling", "program": "dft"}, "notes": ["Excitations within a partly filled d shell can absorb light far below this gap.", "The remaining notes are on the crystal's structure and ground state.", "r²SCAN+U can choose the wrong magnetic order, or give one to a crystal that really has none."], "caution": "The crystal's structure or ground state is in some doubt; see the notes after the results.", "values": {"band_gap_eV": 4.54, "gap_type": "direct", "valence_top_at": "Γ", "conduction_bottom_at": "Γ", "least_direct_gap_eV": 4.54, "sizes_of_the_largest_moments_within_atomic_spheres_μB": {"Mn": 4.3}}, "structure": {"cell": {"a": 11.081, "c": 14.167}, "sites": [["Cs", "6a", 0, 0, 0.25], ["Cs", "18e", 0.3639, 0, 0.25], ["Mn", "6b", 0, 0, 0], ["F", "36f", 0.0171, 0.1665, 0.4121]], "relaxed_in": "r²SCAN+U (U = 1.7 eV on Mn)", "starting_structure": "a calculated one from the Alexandria database"}, "ground_state": {"method": "r²SCAN+U", "program": "dft", "energy_above_hull_meV_per_atom": 18, "band_gap_eV": 3.62, "magnetic_order": "ferromagnetic", "kind_of_order_is_decided_in_this_method": false}, "notes_on_the_results": {"notes": ["Both edges belong to the majority spin.", "The remaining notes are on the crystal's structure and ground state.", "The magnetic order is undecided, since the lowest states are too close to rank with confidence.", "The gap depends on the order: in r²SCAN+U and on the same k-points, another state, with opposed spins and no net moment, has a gap that is 0.06 eV wider."], "on_the_method": {"known_error": "We have no test on such salts of divalent manganese, and in our tests on ten ionic halides without moments, to which it gave 4 to 6 eV, HSE06 was 1.1 to 2.6 eV narrower than the measured band gap."}}, "run_times": {"this_property": ["HSE06 single point with band energies (22 atoms, 3×3×3 k-mesh, bands at 3 k-points, spin-polarised): 2.3 min on 16 vCPUs (Intel Xeon)."]}}